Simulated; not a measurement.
{"formula": "Sc6Fe2Al", "space_group": "Immm", "property": "plasma frequency and Fermi velocity", "method": {"name": "r²SCAN", "program": "The DFT code and BoltzTraP2 26.3.1", "known_error": "In our tests on 28 metals, its plasma frequencies missed the measured ones by 13% in the median and were mostly too high, most of all in the magnets Fe and FeSn, at 1.7 and 2.6 times the measured."}, "notes": ["BoltzTraP2 interpolated the bands from 677 irreducible k-points. The sums over the Fermi surface are at 300 K, without spin–orbit coupling. The plasma frequency is Drude's, unscreened. All electrons are taken to have one mean free path λ, which isn't calculated. Correlations that make electrons heavier are left out.", "These are the figures of the magnetic order that is given, and can change much with that order.", "The remaining notes are on the crystal's structure and ground state.", "r²SCAN puts the magnetic metals Cr, Fe and Co too low in energy beside many of their compounds, so one that has been made can seem unstable, most of all where that element is among its competing phases.", "r²SCAN can give a metal moments that are too large, or that the real one lacks, and can choose the wrong order."], "values": {"plasma_frequency_eV": 1.56, "rms_fermi_velocity_1e5_m_per_s": 1.65, "resistivity_times_mean_free_path_1e-16_ohm_m2": 36.5, "lowest_plasma_frequency_eV": 1.14, "highest_plasma_frequency_eV": 1.84, "resistivity_times_mean_free_path_along_best_axis_1e-16_ohm_m2": 26.7, "resistivity_times_mean_free_path_along_worst_axis_1e-16_ohm_m2": 62.3, "spin_polarisation_of_current_percent": 10}, "structure": {"cell": {"a": 8.933, "b": 8.816, "c": 9.317}, "sites": [["Sc", "8l", 0, 0.2939, 0.2392], ["Sc", "8m", 0.2084, 0, 0.1842], ["Sc", "8n", 0.2804, 0.3147, 0], ["Fe", "4g", 0, 0.1301, 0], ["Fe", "4i", 0, 0, 0.3833], ["Al", "2b", 0, 0.5, 0.5], ["Al", "2d", 0.5, 0, 0.5]], "relaxed_in": "r²SCAN", "starting_structure": "a calculated one from the Alexandria database"}, "ground_state": {"method": "r²SCAN", "program": "dft", "energy_above_hull_meV_per_atom": 54, "magnetic_order": "ferromagnetic"}, "notes_on_the_results": {"notes": ["The plasma frequency is 1.84 eV along a, 1.63 along c and 1.14 along b, with a root mean square of 1.56.", "The resistivity times λ is 26.7 × 10⁻¹⁶ Ω m² along a, 34.8 along c and 62.3 along b, with a harmonic mean of 36.5.", "The mean plasma frequency is 1.16 eV for the majority spin and 1.05 eV for the minority spin, which add in squares. In these sums the two spins have 0.32 and 0.38 states per eV and atom, with root-mean-square velocities of 1.81 and 1.50 × 10⁵ m/s. With one relaxation time, the current's spin polarisation is 10%, in favour of the majority spin."]}, "run_times": {"this_property": ["r²SCAN single point with band energies, 8 runs (18 atoms, 256 k-points, spin-polarised): from 45 s (bands at 46 k-points) to 1.8 min (bands at 320 k-points) on 16 vCPUs, summing to 11 min.", "BoltzTraP2, band interpolation and Boltzmann transport, 4 runs (18 atoms, 20 bands): from 6 s (46 irreducible k-points) to 8 s (677 irreducible k-points) on 4 vCPUs (Intel Xeon), summing to 26 s.", "Together these used 2.9 vCPU-hours."]}}